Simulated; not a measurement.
{"fragment": "CoCl", "formula": "CoCl", "face": "CoAl(110)", "about": "Part of a network of reactions for the thermal atomic layer deposition of CoAl on itself. The slab was cut from the crystal at rev-vdW-DF2's lattice (a = 2.839 Å), and is 6.2 Å thick, with its lowest 50% of atoms held and Al and Co outermost. It's the face that NiAl and RhAl have lowest in rev-vdW-DF2, and its surface energy is 5% above that of CoAl's own lowest, (210), at the middle of the film's range of chemical potentials. In rev-vdW-DF2's tests of this slab with Cl, CO and an adatom, a finer k-mesh than the energies' moved an energy of adsorption by up to 0.02 eV (0.8%), a wider cell (where the site was the same) by 0.006 eV (0.3%), and more held layers by 0.04 eV (1.9%), where the percentages are of those energies' mean size. The clean slab has no moment in rev-vdW-DF2, but r²SCAN+rVV10 has a magnetic state that is 41 meV an atom lower, which isn't used.", "method": "Plane-wave PAW DFT. rev-vdW-DF2 made the structures and vibrations, from starts that learned potentials proposed, and r²SCAN+rVV10, optB88-vdW and RPBE are single points on those structures. optB88-vdW is close kin to rev-vdW-DF2, so their agreement shows little, and RPBE has no dispersion, so it binds large fragments too weakly. A star marks what is adsorbed. Each fragment is alone in its cell on a clean face, where a film that grows is crowded and rough. Energies are electronic, with no zero-point energy unless they say so. The slab is Al32Co32, with its lowest 32 atoms held, in a cell of 0.91 nm² by 22.5 Å, with a dipole correction. Its k-mesh is 2×2 shifted for structures and 3×3 shifted for energies, which are extrapolated from a Gaussian smearing of 0.2 eV. Each energy had a search for lower electronic states. rev-vdW-DF2's also tested for a magnet, and the other methods have spin only where it found one. Free molecules and solids were relaxed in rev-vdW-DF2 too, in cells and meshes of their own, and each method has one cutoff for them and the slab. Atoms count as bonded within 1.22 times the sum of their covalent radii plus 0.1 Å, and hollows of different stacking aren't told apart. Wavenumbers are with the slab held still, so by the reduced mass the stretch of a bond to one of its atoms is too low, by up to about half where that atom is much the lighter.", "search": "The learned potential PET-MAD relaxed 40 starts, which were made by docking it at random sites. It then tried 16 changes to the lowest. Another learned potential relaxed 48 more starts. DFT relaxed 4 of the proposed structures.", "known_errors": ["Against 9 binding energies of H, O and small molecules on Ru, Rh and Ir, derived from measurements, the mean absolute error was 0.33 eV (29% of the mean size) in rev-vdW-DF2, 0.49 (43%) in r²SCAN+rVV10, 0.33 (29%) in optB88-vdW and 0.29 (25%) in RPBE. In rev-vdW-DF2, all of them were too strong. RPBE's error is mostly that of NH₃ and two alkanes, which it binds too weakly or not at all. In rev-vdW-DF2, 7 differences between them of over 0.2 eV (0.61 on average) were 25% off, and 100% had the right sign. So rev-vdW-DF2 missed our pass mark (0.2 eV and 25%, with differences under 50% off and 85% right in sign). Trends between faces are barely tested. No measured case had a halogen, a precursor or a large ligand, or was on Mo or a compound.", "In all 26 whole reactions that were checked against tabulated enthalpies (of metal halides, carbonyls and RuO₄), all four methods put the way from the gaseous precursor to the film too far uphill, by a mean 1.6 to 1.9 eV a molecule (47% to 57% of the mean size). Their spread doesn't show this error, and how it's shared among the steps is unknown.", "A random 75 early fragments were searched again, about three times as hard and from another seed. In rev-vdW-DF2 that found a state over 0.1 eV lower (3% of a mean formation energy) in 6 of them, by at most 0.8 eV. The larger ones among them had had about 50 to 65 starts on PET-MAD, where later ones have 112."], "formation_energy_eV": {"reaction": "Co(solid) + HCl(g) → CoCl* + 0.5 H2(g)", "rev-vdW-DF2": -0.55, "optB88-vdW": -0.66, "RPBE": -0.61, "range": "0.11 eV, 18% of their mean size (0.11 eV without RPBE)", "signs": "agree"}, "in_rev-vdW-DF2": {"bonded": "Co to 2 Al and 2 Co", "bonds_to_the_slab_Å": {"Co1–Co(s)": [2.25, 2.25], "Co1–Al(s)": [2.58, 2.58]}, "own_bonds_Å": {"Co1–Cl2": 2.09}, "bader_charge_e": -0.54, "bader_charges_e": {"Co1": -0.04, "Cl2": -0.5}, "work_function_eV": {"clean": 5.0, "with_it": 5.77}, "d_band_centre_of_the_bonded_atoms_when_clean_eV": -0.72, "moment_of_the_cell_μB": 3.4, "largest_move_of_a_slab_atom_Å": 0.06, "wavenumbers_cm-1": "26 31 115 160 161 434", "poses_and_their_eV_above_it_on_the_structures_mesh": [["Co to 2 Al and 2 Co", 0.0], ["Co to 2 Al and 2 Co; Cl to 1 Co", 0.35], ["Co to 2 Al and 2 Co; Cl to 1 Co", 0.56]], "structure_Å": "Co1 0.00 0.00 1.58; Cl2 -0.01 -0.01 3.67; Al(s) -1.68 1.19 0.03; Al(s) 1.68 -1.19 0.03; Co(s) -0.82 -1.16 -0.16; Co(s) 0.82 1.17 -0.16"}, "doubts": ["Some of these results are doubtful; see the notes after them."], "notes_on_the_results": {"doubts": ["It has a moment, but r²SCAN+rVV10 would make the whole slab a magnet. So that method ran without spin, and its energy includes rev-vdW-DF2's change with spin, of -0.49 eV.", "It had the program's warning on its electronic state: lower energy magnetic state.", "The solid metal has r²SCAN+rVV10's own change with spin, which is larger than rev-vdW-DF2's. So no energy against it is given in that method where the surface takes rev-vdW-DF2's."]}, "run_times": ["a search for a fragment's poses with the learned potential PET-MAD (66 atoms): 96 s on 16 vCPUs (AMD EPYC).", "relaxations with a learned potential, and not DFT (66 atoms): 4 s on one shared H100.", "rev-vdW-DF2 relaxation of a slab, 5 runs (64 to 66 atoms): 17 to 198 s each on 16 vCPUs (AMD EPYC).", "rev-vdW-DF2 single point on a slab, with a search for lower electronic states, 4 runs (64 to 66 atoms): 11 to 553 s each on 16 vCPUs (AMD EPYC).", "r²SCAN+rVV10 single point on a slab, with a search for lower electronic states, 2 runs (64 to 66 atoms): 62 to 104 s each on 16 vCPUs (AMD EPYC).", "optB88-vdW single point on a slab, with a search for lower electronic states, 2 runs (64 to 66 atoms): 23 to 290 s each on 16 vCPUs (AMD EPYC).", "RPBE single point on a slab, with a search for lower electronic states, 2 runs (64 to 66 atoms): 15 to 425 s each on 16 vCPUs (AMD EPYC).", "rev-vdW-DF2 force constants of an adsorbate by finite differences in the DFT code (66 atoms): 274 s on 16 vCPUs (AMD EPYC)."]}